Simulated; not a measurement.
{"formula": "NaLi2AsSe4", "space_group": "I-42m", "property": "orbital make-up of the electronic states", "method": {"name": "r²SCAN+rVV10, with Löwdin's projections of the states", "program": "our DFT code", "known_error": "In our tests on 61 crystals, our DFT code and VASP agreed within 0.05 eV on a centre and 1 point on a share nine times in ten, but another choice of orbitals often changes a share by 10 to 60% of itself, and typically moves a centre by 0.1 eV, or by 0.3 for an early metal's d and 0.7 for a metal's p."}, "notes": ["Our DFT code projects the states on free atoms' orbitals, made orthogonal by Löwdin's method, and our own script averages over energy, so counts and shares are approximate.", "A shell's centre is the mean energy of the middle 80% of its filled states, over all its element's atoms, and its marks are the means around their 10% and 90% points. Its count includes its share of the bonds, so a formally empty shell has one too.", "Energies are from the valence-band top, and states are counted down to −17 eV. A shell may have gaps between its marks, so its centre is a mean and needn't be a level. Weight in a distant band can pull a mark far out, and the centre too.", "The shares of the highest filled and the lowest empty state are means over any states that are degenerate with them. Those within 0.3 eV can differ, since a flatter band nearby can outweigh that state.", "The rest of the states lies in shells that aren't named, such as most elements' outer s, or in no orbital, as between the atoms. Most metals' empty p shells aren't projected on, so their neighbours' counts and shares take in part of that weight.", "These states are calculated without spin–orbit coupling, which would split Se 4p.", "The remaining notes are on the crystal's structure and ground state.", "The gap in r²SCAN+rVV10 is typically 20 to 30% too narrow, by our tests."], "structure": {"cell": {"a": 6.686, "c": 8.504}, "sites": [["Na", "2a", 0, 0, 0], ["Li", "4d", 0, 0.5, 0.25], ["As", "2b", 0, 0, 0.5], ["Se", "8i", 0.2039, 0.2039, 0.3472]], "relaxed_in": "r²SCAN+rVV10", "starting_structure": "a calculated one from the Alexandria database"}, "values": {"filled_shells": {"As 4s": {"electrons_per_atom": 1.5, "centre_eV": -12.24, "lower_mark_eV": -14.8, "upper_mark_eV": -8.9}, "As 4p": {"electrons_per_atom": 2.9, "centre_eV": null, "lower_mark_eV": null, "upper_mark_eV": -3.3}, "Se 4p": {"electrons_per_atom": 4.8, "centre_eV": -1.79, "lower_mark_eV": -4.6, "upper_mark_eV": -0.4}}, "shares_within_0.3_eV_of_the_valence_band_top_percent": {"Se 4p": 98, "the rest": 1}, "shares_within_0.3_eV_of_the_conduction_band_bottom_percent": {"Se 4p": 69, "As 4s": 24, "As 4p": 1, "the rest": 7}, "shares_of_the_highest_filled_state_percent": {"Se 4p": 99, "the rest": 1}, "shares_of_the_lowest_empty_state_percent": {"Se 4p": 68, "As 4s": 24, "the rest": 7}}, "ground_state": {"method": "r²SCAN+rVV10", "program": "our DFT code", "energy_above_hull_meV_per_atom": 9, "magnetic_order": "none"}, "notes_on_the_results": {"notes": ["Part of As 4p lies far down, among the s bands, which pull its lower mark down to −12.4 eV, and can pull its centre too, which comes out at −5.72 eV, so neither is given as a value."]}, "run_times": {"this_property": ["Our DFT code, r²SCAN+rVV10 single point with density of states (8 atoms, 6×6×6 k-mesh, 12×12×12 k-mesh for the density of states): 10 s on 16 vCPUs (AMD EPYC)."]}}